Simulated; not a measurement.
{"formula": "BaAuZn3", "space_group": "I4mm", "property": "orbital make-up of the electronic states", "method": {"name": "r²SCAN, with Löwdin's projections of the states", "program": "our DFT code", "known_error": "In our tests on 61 crystals, our DFT code and VASP agreed within 0.05 eV on a centre and 1 point on a share nine times in ten, but another choice of orbitals often changes a share by 10 to 60% of itself, and typically moves a centre by 0.1 eV, or by 0.3 for an early metal's d and 0.7 for a metal's p."}, "notes": ["Our DFT code projects the states on free atoms' orbitals, made orthogonal by Löwdin's method, and our own script averages over energy, so counts and shares are approximate.", "A shell's centre is the mean energy of the middle 80% of its filled states, over all its element's atoms, and its marks are the means around their 10% and 90% points. Its count includes its share of the bonds, so a formally empty shell has one too.", "In our tests against measurement (in arXiv:1505.05245 and arXiv:2007.11150), r²SCAN put the d states of Zn and Cd 1.6 to 3.2 eV too high.", "Energies are from the Fermi level, and states are counted down to −12 eV, or −17 for Ba 5p and Zn 3d. A shell may have gaps between its marks, so its centre is a mean and needn't be a level. Weight in a distant band can pull a mark far out, and the centre too.", "Densities of states are of both spins, and are converged to about 5%, except beside narrow peaks and in dips. Those at the Fermi level are averaged over about 0.1 eV, so beside a steep edge they take in its tail.", "The empty d shell of Ba is projected on for the shares, and not for the counts.", "The d shell of Ba is wide enough to take in part of the neighbours' states, so its weight at the Fermi level can be too high.", "These states are calculated without spin–orbit coupling, which would split Au 5d and Ba 5p."], "caution": "Some of these results are doubtful; see the notes after them.", "structure": {"cell": {"a": 4.543, "c": 10.743}, "sites": [["Ba", "2a", 0, 0, 0], ["Au", "2a", 0, 0, 0.3797], ["Zn", "2a", 0, 0, 0.6326], ["Zn", "4b", 0, 0.5, 0.2484]], "relaxed_in": "r²SCAN", "starting_structure": "a calculated one from the Alexandria database"}, "values": {"filled_shells": {"Ba 5p": {"electrons_per_atom": 6.0, "centre_eV": -13.69, "lower_mark_eV": -13.8, "upper_mark_eV": -13.4}, "Au 5d": {"electrons_per_atom": 9.8, "centre_eV": -4.77, "lower_mark_eV": -5.9, "upper_mark_eV": -4.0}, "Zn 3d": {"electrons_per_atom": 10.0, "centre_eV": -7.46, "lower_mark_eV": -7.8, "upper_mark_eV": -7.0}}, "states_at_the_fermi_level_per_eV_per_atom": 0.5, "mean_states_per_eV_per_atom_in_ranges_from_the_fermi_level": {"−1.5 to 0 eV": 0.36, "−0.3 to 0 eV": 0.48, "0 to 0.3 eV": 0.61, "0 to 1.5 eV": 0.48}, "shares_at_the_fermi_level_percent": {"Ba 5d": 37, "Au 5d": 2, "Zn 3d": 1, "the rest": 60}, "states_at_the_fermi_level_per_eV_per_atom_of_its_element": {"Ba 5d": 0.94, "Au 5d": 0.048, "Zn 3d": 0.005}}, "ground_state": {"method": "r²SCAN", "program": "our DFT code", "energy_above_hull_meV_per_atom": 54, "magnetic_order": "none"}, "notes_on_the_results": {"notes": ["Within 1.5 eV of the Fermi level the density of states, per eV and atom and averaged over about 0.1 eV, is highest (0.67) at +0.30 eV. It stays above half of that from −0.88 to +1.38 eV. Within 1.5 eV of the Fermi level it is lowest (0.20) at the lower end of that range.", "The rest of the states lies in shells that aren't named, such as most elements' outer s, or in no orbital, as between the atoms. At the Fermi level it is so large that the named shells are a poor description. Most metals' empty p shells aren't projected on, so their neighbours' counts and shares take in part of that weight."]}, "run_times": {"this_property": ["Our DFT code, r²SCAN single point with density of states, 2 runs (5 atoms, 9×9×9 k-mesh, 16×16×16 k-mesh for the density of states): 51 to 53 s each on 4 vCPUs (AMD EPYC).", "Of these, the runs added for the analysis of the shells (methods run: r²SCAN) used 3.4 vCPU-minutes.", "Of these, the runs added for the analysis of the Fermi level (methods run: r²SCAN) used 3.5 vCPU-minutes.", "A calculation may also rest on runs that weren't added for it."]}}